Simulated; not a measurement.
{"formula": "LuAl2", "space_group": "Fd-3m", "property": "relaxed structure and ground state", "method": {"name": "r²SCAN", "program": "dft", "in_general": "The crystal is relaxed with density functional theory in a plane-wave PAW code, using r²SCAN, a meta-GGA functional, with spin. DFT starts from a learned potential's guess (PET-MAD or PET-OMat) where that lies near the starting structure, and from the starting structure too where the guess goes far. A few collinear magnetic orders are tried wherever a moment survives, and the relaxation keeps the starting symmetry unless such an order lowers it. All this is at 0 K, for perfectly ordered crystals, without zero-point energy, spin–orbit coupling, a Hubbard U or long-range dispersion forces."}, "values": {"volume_Å3_per_atom": 19.04, "density_g_per_cm3": 6.65, "formation_energy_eV_per_atom": -0.543, "cohesive_energy_eV_per_atom": 4.38, "band_gap_eV": 0.0, "magnetic_order": "none"}, "structure": {"origin_choice": 2, "cell": {"a": 7.703}, "sites": [["Lu", "8a", 0.125, 0.125, 0.125], ["Al", "16d", 0.5, 0.5, 0.5]], "relaxed_in": "r²SCAN", "starting_structure": "a calculated one from the Materials Project", "before_relaxation": {"space_group": "Fd-3m", "origin_choice": 2, "cell": {"a": 7.712}, "sites": [["Lu", "8a", 0.125, 0.125, 0.125], ["Al", "16d", 0.5, 0.5, 0.5]]}}, "notes_on_the_results": {"notes": ["Relaxed LuAl₂: space group Fd-3m, 6 atoms in the primitive cell, 19.04 Å³ per atom, 6.65 g/cm³", "Neighbours: Lu has 12 Al at 3.19 Å and 4 Lu at 3.34 Å. Al has 6 Al at 2.72 Å and 6 Lu at 3.19 Å [icosahedron].", "Formation energy: −0.543 eV per atom, from hcp Lu (space group P6_3/mmc, ferromagnetic in r²SCAN, unlike the real metal; the moments lower it by about 25 meV per atom) and fcc Al (space group Fm-3m).", "Cohesive energy: 4.38 eV per atom, from free atoms. The elements' own are Lu 4.33, Al 3.59. The calculated values leave out spin–orbit coupling, which lowers the cohesive energy of this crystal by 0.05 eV per atom, to 4.33. That estimate has only the changes in the elements' own cohesive energies.", "Magnetism: no moments. No lower state came from starting with parallel or opposed spins.", "Band gap (r²SCAN): none, so it is a metal. The density of states at the Fermi level, averaged over about 0.1 eV, is 0.56 per eV per atom."]}, "run_times": {"this_calculation": ["r²SCAN single point, 9 runs (6 atoms): from 5 s (7×7×7 k-mesh, light settings) to 9 s (8×8×8 k-mesh, light settings) on 4 vCPUs, summing to 61 s.", "r²SCAN single point, 3 runs (12 atoms, spin-polarised, light settings): from 4 s (256 k-points) to 10 s (216 k-points) on 16 vCPUs (AMD EPYC), summing to 22 s.", "r²SCAN relaxation (6 atoms, 7×7×7 k-mesh, 4 steps): 9 s on 4 vCPUs (AMD EPYC).", "r²SCAN single point with band energies (6 atoms, 7×7×7 k-mesh, bands at 72 k-points): 7 s on 4 vCPUs (AMD EPYC).", "Together these used 11 vCPU-minutes."]}}